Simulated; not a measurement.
{"formula": "Nb3Ru4Ge", "space_group": "R-3m", "property": "plasma frequency and Fermi velocity", "method": {"name": "r²SCAN", "program": "The DFT code and BoltzTraP2 26.3.1", "known_error": "In our tests on 28 metals, its plasma frequencies missed the measured ones by 13% in the median and were mostly too high, most of all in the magnets Fe and FeSn, at 1.7 and 2.6 times the measured."}, "notes": ["BoltzTraP2 interpolated the bands from 512 irreducible k-points. The sums over the Fermi surface are at 300 K, without spin–orbit coupling. The plasma frequency is Drude's, unscreened. All electrons are taken to have one mean free path λ, which isn't calculated. Correlations that make electrons heavier are left out.", "These are the figures of the magnetic order that is given, and can change much with that order."], "caution": "The crystal's structure or ground state is in some doubt; see the notes after the results.", "structure": {"cell": {"a": 4.372, "c": 22.02}, "sites": [["Nb", "3a", 0, 0, 0], ["Nb", "6c", 0, 0, 0.2502], ["Ru", "6c", 0, 0, 0.1277], ["Ru", "6c", 0, 0, 0.3824], ["Ge", "3b", 0, 0, 0.5]], "relaxed_in": "r²SCAN", "starting_structure": "a calculated one from the Alexandria database"}, "values": {"plasma_frequency_eV": 2.75, "rms_fermi_velocity_1e5_m_per_s": 2.51, "resistivity_times_mean_free_path_1e-16_ohm_m2": 17.5, "lowest_plasma_frequency_eV": 2.15, "highest_plasma_frequency_eV": 3.0, "resistivity_times_mean_free_path_along_best_axis_1e-16_ohm_m2": 15.1, "resistivity_times_mean_free_path_along_worst_axis_1e-16_ohm_m2": 25.4, "spin_polarisation_of_current_percent": 23}, "ground_state": {"method": "r²SCAN", "program": "dft", "energy_above_hull_meV_per_atom": 59, "magnetic_order": "ferromagnetic"}, "notes_on_the_results": {"notes": ["The plasma frequency is 3.00 eV in the ab plane and 2.15 along c, with a root mean square of 2.75.", "The resistivity times λ is 15.1 × 10⁻¹⁶ Ω m² in the ab plane and 25.4 along c, with a harmonic mean of 17.5.", "The mean plasma frequency is 2.15 eV for the majority spin and 1.71 eV for the minority spin, which add in squares. In these sums the two spins have 0.44 and 0.25 states per eV and atom, with root-mean-square velocities of 2.47 and 2.58 × 10⁵ m/s. With one relaxation time, the current's spin polarisation is 23%, in favour of the majority spin.", "The remaining notes are on the crystal's structure and ground state.", "DFT often gives a metal weak moments that the real one lacks, so this one's may not be real.", "The ground state leaves out spin–orbit coupling, which is strong on Ru, and can change or remove the moments, and with them the order and any gap."]}, "run_times": {"this_property": ["r²SCAN single point with band energies, 5 runs (8 atoms, 864 k-points, spin-polarised): from 14 s (bands at 88 k-points) to 27 s (bands at 320 k-points) on 16 vCPUs (AMD EPYC), summing to 1.8 min.", "BoltzTraP2, band interpolation and Boltzmann transport, 3 runs (8 atoms, 11 bands): from 7 s (88 irreducible k-points) to 9 s (512 irreducible k-points) on 4 vCPUs (AMD EPYC), summing to 23 s.", "Together these used 31 vCPU-minutes."]}}